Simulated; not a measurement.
{"formula": "C12H26Br2N2O2", "space_group": "P-1", "property": "spin–orbit splittings at the band edges", "method": {"name": "r²SCAN with spin–orbit coupling", "program": "dft", "known_error": "In our tests on 11 semiconductors with no atom heavier than tellurium, r²SCAN's split-off energies were typically 5% under the measured ones (in Carrier and Wei, arXiv:cond-mat/0403409), while its gaps are usually too narrow, and its spin splittings have had only one test against measurement (Sakano et al., arXiv:1205.3005)."}, "notes": ["The bands, and so the gap, were made self-consistent with spin–orbit coupling, with no atom moved.", "The crystal has an inversion, which with time reversal keeps every level twofold, so no band's spins are split.", "Coordinates of k are in the reciprocal axes of the conventional cell.", "The remaining notes are on the crystal's structure and ground state.", "In a crystal of molecules, the gap in r²SCAN+rVV10 was typically 35 to 45% narrower than by G₀W₀ in our tests."], "values": {"r²SCAN_gap_without_the_coupling_eV": 5.58, "r²SCAN_gap_with_the_coupling_eV": 5.53, "valence_top_at": "near k = (0.46, 0, −0.46)", "conduction_bottom_at": "zone-boundary point k = (0.5, 0, −0.5)", "valence_spin_splitting_meV": 0, "valence_spin_splitting_coefficient_α_eV_Å": 0, "conduction_spin_splitting_meV": 0, "conduction_spin_splitting_coefficient_α_eV_Å": 0}, "structure": {"cell": {"a": 5.937, "b": 7.132, "c": 10.068, "alpha": 105.3, "beta": 96.67, "gamma": 108.89}, "sites": [["C", "2i", 0.0139, 0.0318, 0.4344], ["C", "2i", 0.1356, 0.9102, 0.8438], ["C", "2i", 0.1158, 0.7599, 0.7004], ["C", "2i", 0.1815, 0.7924, 0.9462], ["C", "2i", 0.2935, 0.6375, 0.8702], ["C", "2i", 0.3118, 0.6718, 0.727], ["H", "2i", 0.0333, 0.1051, 0.6586], ["H", "2i", -0.0097, 0.2942, 0.0314], ["H", "2i", 0.0624, 0.3681, 0.3378], ["H", "2i", 0.027, 0.0512, 0.1491], ["H", "2i", 0.141, 0.7489, 0.4944], ["H", "2i", 0.1719, 0.4762, 0.8507], ["H", "2i", 0.1999, 0.1373, 0.4448], ["H", "2i", 0.2909, 0.0564, 0.8641], ["H", "2i", 0.2996, 0.9, 0.0471], ["H", "2i", 0.3318, 0.9722, 0.6163], ["H", "2i", 0.3951, 0.4347, 0.6337], ["H", "2i", 0.4705, 0.6588, 0.93], ["H", "2i", 0.4907, 0.7922, 0.7361], ["O", "2i", 0.2699, 0.4909, 0.612], ["N", "2i", 0.1545, 0.8595, 0.588], ["Br", "2i", 0.3594, 0.7216, 0.2933]], "relaxed_in": "r²SCAN+rVV10", "starting_structure": "a measured one from the Crystallography Open Database"}, "ground_state": {"method": "r²SCAN+rVV10", "program": "dft", "energy_above_hull_meV_per_atom": 114, "magnetic_order": "none"}, "notes_on_the_results": {"notes": ["Without the coupling, neither edge is a threefold level that lies clear of the other bands, so no split-off energy is given."]}, "run_times": {"this_property": ["r²SCAN single point, 2 runs (44 atoms): 7 s (24 k-points) and 10 s (120 k-points) on 16 vCPUs (AMD EPYC).", "r²SCAN single point with band energies, 3 runs (44 atoms, 24 k-points): from 5 s (bands at 15 k-points) to 12 s (bands at 117 k-points) on 16 vCPUs (AMD EPYC), summing to 23 s.", "r²SCAN+SOC single point with band energies (44 atoms, 24 k-points, with a search for the band edges over many further k-points): 14 s on 16 vCPUs (AMD EPYC).", "Together these used 14 vCPU-minutes."]}}